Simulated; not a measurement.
{"formula": "YbRe2O8", "space_group": "P-3m1", "property": "band gap", "method": {"name": "HSE06, without phonons or spin–orbit coupling, but for the values that name the coupling", "program": "dft", "known_error": "In our tests on two compounds of divalent ytterbium, HSE06's gap without spin–orbit coupling was 0.3 and 0.85 eV narrower than the measured one."}, "notes": ["The change that spin–orbit coupling makes to the gap is from HSE06 made self-consistent with it.", "HSE06 puts ytterbium's filled 4f levels too high, so a gap that starts from them is too narrow, and far too narrow with the coupling.", "The remaining notes are on the crystal's structure and ground state.", "r²SCAN binds trivalent Yb too weakly, by about 0.6 eV for each Yb atom beyond its usual error, and divalent YbCl₂ by 0.4, in our tests against measurement.", "r²SCAN puts ytterbium's filled 4f states too high, so the real gap may be much wider than r²SCAN's."], "values": {"band_gap_eV": 1.07, "gap_type": "indirect, but nearly direct", "valence_top_at": "M", "conduction_bottom_at": "A", "least_direct_gap_eV": 1.1, "least_direct_gap_at": "A", "band_gap_with_spin_orbit_eV": 0.59, "gap_type_with_spin_orbit": "direct, or nearly so", "least_direct_gap_with_spin_orbit_eV": 0.59}, "structure": {"cell": {"a": 6.244, "c": 4.91}, "sites": [["Yb", "1a", 0, 0, 0], ["Re", "2d", "1/3", "2/3", 0.3462], ["O", "2d", "1/3", "2/3", 0.695], ["O", "6i", 0.1795, 0.8205, 0.2403]], "relaxed_in": "r²SCAN+rVV10", "starting_structure": "a calculated one from the Open Quantum Materials Database"}, "ground_state": {"method": "r²SCAN+rVV10", "program": "dft", "energy_above_hull_meV_per_atom": 16, "band_gap_eV": 0.23, "band_gap_with_spin_orbit_eV": 0.0, "magnetic_order": "none"}, "notes_on_the_results": {"notes": ["The remaining notes are on the crystal's structure and ground state.", "The crystal's relaxation began in space group P-3 with 11 atoms in the primitive cell, and ended within 0.03 Å of the higher symmetry of space group P-3m1.", "Spin–orbit coupling takes the ground state's density of states at the Fermi level from 0.00 to 2.56 per eV per atom."]}, "run_times": {"this_property": ["HSE06 single point with band energies (11 atoms, 150 k-points, bands at 6 k-points): 1.9 min on 16 vCPUs (AMD EPYC).", "HSE06+SOC single point with band energies, 2 runs (11 atoms, 150 k-points): 3.8 min (bands at 1 k-point) and 5.7 min (bands at 4 k-points) on 32 vCPUs (AMD EPYC).", "Together these used 5.6 vCPU-hours."]}}